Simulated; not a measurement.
{"formula": "CH5PO3N2", "space_group": "P-1", "property": "refractive index and optical absorption", "method": {"name": "r²SCAN+rVV10 by independent particles, moved to HSE06's gap, without excitons, local fields, phonons or spin–orbit coupling", "program": "dft", "known_error": "In our tests on three crystals of molecules or rare-gas atoms the refractive index was 6 to 9% too high, partly because their relaxed cells are denser than the measured ones."}, "notes": ["Local fields, which are strong in a molecule or a molecular ion, would lower the index most along its bonds, and can halve the birefringence, though they hardly changed a carbonate's.", "The onsets rest on HSE06's gap, which is too narrow in such crystals, and leave out excitons, which lower a real edge and so take back much of that error, or reverse it. In our two tests, that gap lay 0.3 and 0.4 eV above the measured edge of absorption.", "Coordinates of k are in the reciprocal axes of the conventional cell.", "The remaining notes are on the crystal's structure and ground state.", "In a crystal of molecules, the gap in r²SCAN+rVV10 was typically 35 to 45% narrower than by G₀W₀ in our tests."], "structure": {"cell": {"a": 4.781, "b": 5.879, "c": 7.787, "alpha": 100.25, "beta": 94.44, "gamma": 103.97}, "sites": [["C", "2i", 0.1051, 0.2798, 0.2081], ["H", "2i", 0.1156, 1.0258, 0.7202], ["H", "2i", 0.2129, 0.7642, 0.635], ["H", "2i", 0.2716, 0.0066, 0.0992], ["H", "2i", 0.4248, 0.285, 0.0488], ["H", "2i", 0.4035, 0.3296, 0.6108], ["P", "2i", 0.1637, 0.6073, 0.2503], ["O", "2i", 0.1072, 0.3358, 0.6926], ["O", "2i", 0.2841, 0.6965, 0.0965], ["O", "2i", 0.4012, 0.6854, 0.4191], ["N", "2i", 0.0951, 0.8472, 0.7159], ["N", "2i", 0.2777, 0.1849, 0.1123]], "relaxed_in": "r²SCAN+rVV10", "starting_structure": "a measured one from the Crystallography Open Database"}, "values": {"refractive_index_at_long_wavelengths": 1.65, "electronic_permittivity": 2.71, "refractive_index_at_589_nm": 1.67, "refractive_index_at_589_nm_by_polarisation": {"at 41° from c": 1.54, "at 6° from b": 1.65, "at 36° from a": 1.8}, "birefringence_at_long_wavelengths": 0.238, "birefringence_at_589_nm": 0.254, "abbe_number": 49, "onset_of_direct_absorption_at_1_per_μm_eV": 5.9, "onset_above_band_gap_eV": 0.12, "onset_of_direct_absorption_at_10_per_μm_eV": 5.99, "direct_absorption_at_589_nm_per_μm": 0, "efficiency_of_an_ideal_solar_cell_0.5_μm_thick_by_direct_absorption_percent": 0.0}, "ground_state": {"method": "r²SCAN+rVV10", "program": "dft", "energy_above_hull_meV_per_atom": 95, "magnetic_order": "none"}, "notes_on_the_results": {"notes": ["Every transition is moved up by 1.10 eV, which makes the least direct gap 5.78 eV, as in HSE06. That is also its band gap.", "The transition across r²SCAN+rVV10's least direct gap, at the zone-boundary point k = (0.5, 0, 0), is forbidden or nearly so: its Kane energy 2|p|²/m is under 0.01 eV. The first transition at that point whose mean Kane energy is 1 eV or more lies 0.14 eV higher.", "Some polarisation reaches 1 per μm at 5.89 eV, and at 6.33 eV all of them do, a spread of 0.44 eV. The first polarisation lies at 18° from a and the last at 7° from b, 86° apart.", "Up to 13 eV, the mean ε₂, smoothed by 0.1 eV, has peaks of 2.1 at 6.4 eV and 2.9 at 12.3 eV.", "The remaining notes are on the crystal's structure and ground state.", "Its volume ends 8% smaller than in the measured structure from which it began. The calculation leaves out thermal and zero-point expansion."]}, "run_times": {"this_property": ["HSE06 single point with band energies (24 atoms, 24 k-points, bands at 4 k-points): 12 s on 16 vCPUs (AMD EPYC).", "r²SCAN+rVV10 single point with independent-particle optics (24 atoms, 90 k-points, 96 bands, k·p interpolation between the k-points): 20 s on 16 vCPUs (AMD EPYC).", "r²SCAN+rVV10 single point with independent-particle optics (24 atoms, 90 k-points, 1 k-point for the optics, 38 empty bands): 13 s on 16 vCPUs (AMD EPYC).", "Together these used 12 vCPU-minutes."]}}